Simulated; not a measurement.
{"formula": "KLuBeSe3", "space_group": "Cmcm", "property": "effective masses", "method": {"name": "r²SCAN+rVV10 without spin–orbit coupling or phonons, as the bare bands' conductivity masses, averaged over each edge's carriers at 300 K", "program": "The DFT code and BoltzTraP2 26.3.1", "known_error": "In our tests against HSE06 with spin–orbit coupling, r²SCAN's mean masses were 8% off for the electrons of 12 semiconductors and 13% off for the holes of nine, which were mostly too light."}, "notes": ["A carrier's mass is the harmonic mean over directions.", "The distance to the next band is the least at one k-point, among the states within 0.1 eV of the edge.", "Coordinates of k are in the reciprocal axes of the conventional cell.", "The remaining notes are on the crystal's structure and ground state.", "The gap in r²SCAN+rVV10 is typically 20 to 30% too narrow, by our tests."], "values": {"electron_mass_mₑ": 0.51, "electron_masses_by_direction_mₑ": {"along a": 0.26, "along b": 0.93, "along c": 1.0}, "electron_density_of_states_mass_mₑ": 0.61, "effective_density_of_conduction_states_at_300_K_per_cm3": 1.2e+19, "conduction_bottom_at": "zone-boundary point k = (0, 1, 0)", "distance_to_the_next_conduction_band_eV": 0.41, "hole_mass_mₑ": 0.59, "hole_masses_by_direction_mₑ": {"along a": 0.22, "along c": 3.0, "along b": 3.2}, "hole_density_of_states_mass_mₑ": 1.1, "effective_density_of_valence_states_at_300_K_per_cm3": 3e+19, "valence_top_at": "Γ", "distance_to_the_next_valence_band_eV": 0.0}, "structure": {"cell": {"a": 3.933, "b": 14.36, "c": 10.554}, "sites": [["K", "4c", 0, 0.2582, 0.25], ["Lu", "4a", 0, 0, 0], ["Be", "4c", 0, 0.5403, 0.25], ["Se", "4c", 0, 0.9423, 0.25], ["Se", "8f", 0, 0.375, 0.5736]], "relaxed_in": "r²SCAN+rVV10", "starting_structure": "a calculated one from the Open Quantum Materials Database"}, "ground_state": {"method": "r²SCAN+rVV10", "program": "dft", "energy_above_hull_meV_per_atom": 39, "magnetic_order": "none"}, "run_times": {"this_property": ["r²SCAN+rVV10 single point with band energies, 6 runs (12 atoms, 48 k-points): from 6 s (bands at 48 k-points) to 41 s (bands at 255 k-points) on 16 vCPUs, summing to 1.9 min.", "BoltzTraP2, band interpolation and Boltzmann transport (12 atoms, 6 bands, 661 irreducible k-points): 18 s on 4 vCPUs (AMD EPYC).", "Together these used 32 vCPU-minutes."]}}